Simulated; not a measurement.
{"formula": "Sr3NiScO6", "space_group": "C2/c", "property": "electric field gradients and quadrupole couplings", "method": {"name": "r²SCAN+U (U = 2.4 eV on Ni)", "program": "our DFT code", "known_error": "In our tests on 74 crystals, none a known magnet or with a U, 83 quadrupole couplings lay typically 10% from the measured ones, but small ones can be far off, and in four salts with nearly degenerate d orbitals Fe's Mössbauer splittings were mostly 1.6 to 3 times too large."}, "notes": ["The gradients are for atoms at rest. Vzz is the tensor's principal value of largest size. A coupling is the size of eQVzz/h, for the isotope's tabulated quadrupole moment Q (Stone, IAEA, INDC(NDS)-0833, 2021). A site's number counts its element's sites in the structure's order.", "The gradient at Ni is less sure than the known error says. In our repeats of gradients over 0.3 × 10²¹ V/m² that passed our other checks, our DFT code's and VASP's sizes differed by over a quarter at 17 of 48 sites of Ni and 12 of 44 of Ir, against 4% of all others.", "The gradients are those of the magnetic state, whose order, uneven filling of the orbitals or slight distortion can give a site a gradient or an asymmetry that the structure's symmetry forbids. Where it makes a site's atoms differ, the largest is given. An NQR line leaves out the hyperfine field of that order, which would split it.", "The remaining notes are on the crystal's structure and ground state.", "In our tests on oxides, the gap in r²SCAN with a U missed measured ones by 0.5 eV on average, and was about as often too wide as too narrow.", "r²SCAN+U can choose the wrong magnetic order, or give one to a crystal that really has none.", "With a U, an order of the d orbitals can distort a crystal far more than it really does."], "caution": "Some of these results are doubtful; see the notes after them.", "values": {"sites": {"Sr1": {"Vzz_1e21_V_per_m2": 3.93, "asymmetry": 0.98, "isotope": "87Sr", "quadrupole_coupling_size_MHz": 29.0, "highest_NQR_line_MHz": 4.44}, "Sr2": {"Vzz_1e21_V_per_m2": 7.55, "asymmetry": 0.36, "isotope": "87Sr", "quadrupole_coupling_size_MHz": 55.7, "highest_NQR_line_MHz": 9.18}, "Ni": {"Vzz_1e21_V_per_m2": -6.63, "asymmetry": 0.36, "isotope": "61Ni", "quadrupole_coupling_size_MHz": 26.0, "highest_NQR_line_MHz": 13.3}, "Sc": {"Vzz_1e21_V_per_m2": -6.25, "asymmetry": 0.22, "Vzz_axis": "at 38° to its shortest bond (to O)", "isotope": "45Sc", "quadrupole_coupling_size_MHz": 33.3, "highest_NQR_line_MHz": 7.09}, "O1": {"Vzz_1e21_V_per_m2": 8.85, "asymmetry": 0.11, "isotope": "17O", "quadrupole_coupling_size_MHz": 5.48, "highest_NQR_line_MHz": 1.64}, "O2": {"Vzz_1e21_V_per_m2": 7.52, "asymmetry": 0.18, "isotope": "17O", "quadrupole_coupling_size_MHz": 4.65, "highest_NQR_line_MHz": 1.39}, "O3": {"Vzz_1e21_V_per_m2": 2.43, "asymmetry": 0.41, "isotope": "17O", "quadrupole_coupling_size_MHz": 1.5, "highest_NQR_line_MHz": 0.438}}}, "structure": {"cell": {"a": 8.934, "b": 9.641, "c": 6.787, "beta": 93.99}, "sites": [["Sr", "4e", 0, 0.1191, 0.25], ["Sr", "8f", 0.1866, 0.4333, 0.3795], ["Ni", "4c", 0.25, 0.25, 0], ["Sc", "4e", 0, 0.7458, 0.25], ["O", "8f", 0.0664, 0.3449, 0.0383], ["O", "8f", 0.1221, 0.0943, 0.9078], ["O", "8f", 0.2169, 0.3211, 0.7037]], "relaxed_in": "r²SCAN+U (U = 2.4 eV on Ni)", "starting_structure": "a calculated one from the Materials Project"}, "ground_state": {"method": "r²SCAN+U", "program": "our DFT code", "energy_above_hull_meV_per_atom": 0, "magnetic_order": "ferromagnetic"}, "notes_on_the_results": {"notes": ["Where the asymmetry is near 1, Vzz's sign and axis say little.", "The remaining notes are on the crystal's structure and ground state.", "The crystal's relaxation began in space group R-3c with 22 atoms in the primitive cell, and didn't keep that symmetry.", "The electrons with a U may settle in several states, and this is the lowest that a search found in this cell."]}, "run_times": {"this_property": ["Our DFT code, r²SCAN+U single point with electric field gradients (44 atoms, 256 k-points, spin-polarised): 8.4 min on 16 vCPUs (AMD EPYC)."]}}